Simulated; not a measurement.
{"formula": "CuSbS2", "space_group": "Pnma", "property": "doping limits", "method": {"name": "r²SCAN+rVV10 supercells of the charged native defects, at one k-point, corrected for their size, and set against HSE06's band edges", "program": "VASP 6.6.1, with our DFT code for the band edges and the permittivity, and pydefect 0.10.1 for the correction", "known_error": "Where two crystals' limits differed by 0.75 eV or more, the one with the lower value had reached the higher measured carrier density in 26 of 26 p-type pairs, mostly against three oxides, and 36 of 47 n-type ones, and in wide gaps the limits can be too hopeful by 0.7 eV or more."}, "notes": ["The limits are from vacancies of Cu, Sb and S; interstitial Cu, Sb and S; the antisites S on Cu, S on Sb, Cu on S, Sb on Cu, Cu on Sb and Sb on S. Net charges are in brackets, with any spin. With its electrons paired, each is taken at its usual charges, or, if it has none, at growing charges of both signs, up to one that is too great for it, and beyond 4 only as far as its ions' full charges lead. Unpaired electrons are tried where one of those states has a level for them. A listed state needn't be the defect's stable one anywhere in the gap, and at a high charge may include carriers that the host traps beside it. The supercell has 64 atoms, and its images lie 9.7 Å apart. There, at one mean-value k-point, away from Γ, VASP relaxed 50 defect structures with PBEsol, and then, with r²SCAN+rVV10, each defect's best at each charge that it held. A relaxation stops, often at its first step in the second functional, once it is predicted to gain under 4 meV more in the first or 8 meV in the second, and that gain is counted. One that runs out of steps may have up to 50 meV left. The size correction (after Kumagai and Oba) uses a static permittivity of 15 to 38 by axis.", "A limit is the Fermi level at which the first of these native defects costs nothing, and says nothing of whether a dopant dissolves or is shallow.", "The remaining notes are on the crystal's structure and ground state.", "r²SCAN+rVV10 puts Cu's and Ag's filled d levels too high, so such a compound's gap is typically 0.6 to 1.1 eV too narrow, and can close."], "caution": "The crystal's structure or ground state is in some doubt; see the notes after the results.", "structure": {"cell": {"a": 6.045, "b": 3.772, "c": 14.41}, "sites": [["Cu", "4c", 0.2458, 0.25, 0.1736], ["Sb", "4c", 0.2738, 0.25, 0.9364], ["S", "4c", 0.1216, 0.25, 0.3224], ["S", "4c", 0.378, 0.25, 0.5986]], "relaxed_in": "r²SCAN+rVV10", "starting_structure": "a measured one from the Crystallography Open Database"}, "values": {"host_band_gap_eV": 1.62, "p_type_limit_above_valence_band_eV": -0.16, "n_type_limit_below_conduction_band_eV": 0.63, "growth_for_these_limits": "the only one that competing phases leave"}, "ground_state": {"method": "r²SCAN+rVV10", "program": "our DFT code", "energy_above_hull_meV_per_atom": 2, "magnetic_order": "none"}, "notes_on_the_results": {"notes": ["Aligned by the mean electrostatic potential, HSE06's valence-band top lies 0.56 eV below r²SCAN+rVV10's, and its conduction-band bottom 0.08 eV above r²SCAN+rVV10's, whose gap is 0.98 eV with the supercell's settings. These values leave out spin–orbit coupling, which hardly changes the ground state's gap. The chemical potentials are bounded by the crystal's competing phases, calculated in our DFT code with r²SCAN+rVV10 at 0 K. Any lower form of its own formula is ignored. These energies put the crystal 2 meV per atom above its competing phases of other formulas, which is within the functional's error, so it is taken as level with them, which narrows the chemical potentials' range or fixes them.", "p-type limit: −0.16 eV, counted from the valence-band top into the gap, and so inside the band. Only with the Fermi level there would interstitial Sb (3+) cost nothing. By HSE06's edges that is too near the edge to tell whether p-type doping is hindered. This is with chemical potentials, counted from the elements at 0 K, of −0.25 eV for Cu, 0.00 eV for Sb and −0.53 eV for S, in equilibrium with elemental Sb, solid Sb₂S₃ from the Materials Project and solid Cu₉Sb₄S₁₂ (structure by analogy). The limit depends on how stable solid Cu₉Sb₄S₁₂ really is, for which only a predicted structure was used.", "In that growth, with the Fermi level at the valence-band top, the formation energies, in the order in which the donors would pin it, are 0.49 eV for interstitial Sb (3+), 0.60 eV for Sb on Cu (2+), 0.30 eV for interstitial Cu (+), 0.62 eV for the S vacancy (2+), 1.36 eV for Cu on S (+), 1.87 eV for Sb on Cu (+, spin 1/2), 1.99 eV for S on Sb (+) and 2.21 eV for S on Cu (+). Interstitial Sb (3+) has 4 Cu at 2.67 to 3.01 Å and 6 S at 2.67 to 2.98 Å, and one Sb atom has moved 0.8 Å away from it.", "n-type limit: 0.63 eV, counted from the conduction-band bottom into the gap. With the Fermi level there, the Cu vacancy (−) costs nothing. This is in the same growth. The limit depends on how stable solid Cu₉Sb₄S₁₂ really is, for which only a predicted structure was used.", "In that growth, with the Fermi level at the conduction-band bottom, the formation energies, in the order in which the acceptors would pin it, are −0.63 eV for the Cu vacancy (−), −1.11 eV for Cu on Sb (2−), −1.16 eV for the Sb vacancy (3−), 0.29 eV for Sb on S (−), 0.32 eV for Cu on Sb (−, spin 1/2), 1.01 eV for interstitial S (2−), 1.20 eV for the S vacancy (2−), 1.62 eV for the S vacancy (−, spin 1/2), 1.71 eV for interstitial S (−, spin 1/2) and 1.73 eV for Cu on S (−). Around the Cu vacancy (−), its 4 nearest S (at first 2.27 to 2.30 Å away) move by under 0.05 Å on average.", "Interstitial Cu (2+), interstitial Sb (5+), interstitial Sb (4+), S on Cu (3+), S on Cu (2+), Cu on S (3+), Cu on S (2+), Sb on Cu (4+) and Sb on Cu (3+) are left out, since each doesn't hold that charge here, and takes electrons from the valence band or from distant atoms. Cu on S (3−) and Cu on S (2−) are left out, since each doesn't hold that charge here, and gives electrons to the conduction band or to distant atoms. Whether a defect holds a charge was tested only in PBEsol or r²SCAN, so a state that is left out might be held with the Fermi level between r²SCAN's band edge and HSE06's. The p-type limit lies beyond r²SCAN's own band edge, so such a state could pin the Fermi level sooner. A hole or an electron in a wide orbital that is made of a band's own states is taken to move with that band's edge from r²SCAN to HSE06. The formation energies above include that change, which is 0.08 eV for Sb on Cu (+, spin 1/2), 0.08 eV for the S vacancy (−, spin 1/2) and 0.56 eV for Cu on Sb (−, spin 1/2).", "The remaining notes are on the crystal's structure and ground state.", "Learned potentials relaxed some other structures of this formula and put them higher, and DFT didn't calculate them, so one may still be lower."]}, "run_times": {"this_property": ["Our DFT code, r²SCAN single point, 2 runs (16 atoms): 13 s (30 k-points) and 25 s (120 k-points) on 4 vCPUs (Intel Xeon).", "Our DFT code, r²SCAN single point with band energies (16 atoms, 30 k-points, bands at 56 k-points): 8 s on 16 vCPUs (AMD EPYC).", "Our DFT code, r²SCAN single point with band energies, 5 runs (16 atoms): from 12 s (30 k-points, bands at 15 k-points) to 23 s (30 k-points, bands at 29 k-points) on 4 vCPUs, summing to 89 s.", "Our DFT code, HSE06 single point with band energies (16 atoms, 64 k-points, bands at 4 k-points): 4.4 min on 16 vCPUs (AMD EPYC).", "Our DFT code, r²SCAN DFPT Γ-point phonons, permittivity and Born charges with their ground state (16 atoms, 80 k-points, further k-points of its own for the field's response): 1.9 min on 16 vCPUs (AMD EPYC).", "pydefect, finite-size charge corrections, 68 runs: 2 to 4 s each on 4 vCPUs, summing to 2.9 min.", "Its runs, timed or not, include those on the perfect crystal, and any on an element, but not those behind its hull of competing phases."]}}